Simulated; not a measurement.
{"subject": "Segregation of S in place of Si to the (211) twin boundary of MoSi2 (C11b)", "series": ["Guests in place of Si at the (211) twin boundary of MoSi2 (C11b), in which the guest changes", "S in place of Si at the grain boundaries of MoSi2 (C11b), in which the boundary changes"], "method": "Plane-wave PAW r²SCAN, at a cutoff of 450 eV, with no spin–orbit coupling, zero-point energy or entropy. The periodic cell has 162 sites and one guest for every 0.85 nm² of the boundary, 8.4 Å from its images. Its size is fixed, and its second boundary, whose atoms are held, is 12.9 Å away. The learned potential PET-MAD proposed forms at the boundary from 46 starts. r²SCAN relaxed 6 of those forms, mostly the likeliest to be lowest. The perfect crystal, in a cell of 81 sites, was searched likewise. Throughout, the perfect crystal included, the guest replaces one Si atom. It may prefer another sort of site, which isn't compared here. A guest beside a vacancy wasn't tried, and a large one may lie lower there. Relaxations ran to 0.015 eV/Å, looser than the program's default, on 4 k-points with a Gaussian smearing of 0.25 eV. Each energy is a single point on 27 k-points, at a smearing of 0.15 eV, with a search for lower electronic states, extrapolated to no smearing. In those the program solves a few k-points and interpolates to the rest, which isn't its default, and the search's trials take a coarser mesh. The other cells' meshes are about as dense. The other methods are such single points on r²SCAN's lowest structures, scaled to their own volume of MoSi2: PBEsol (300 eV, lengths × 0.9978) and RPBE (300 eV, lengths × 1.0101). Neighbours are an element's atoms up to 1.25 times as far as its nearest. A segregation energy is a form's energy less that of the guest's lowest form in the perfect crystal, so a negative one means that the boundary binds it. The perfect crystal's lowest form was also relaxed in r²SCAN in a cell of 432 sites. That changes its lowest energy by -0.15 eV in r²SCAN, -0.11 eV in PBEsol and -0.08 eV in RPBE, and the segregation energies count from there. Whether the guest would dissolve or precipitate isn't tested.", "known_errors": "In our tests on 6 cases in conducting compounds, twice the area moved the lowest segregation energy by 0.03 eV on average (3% of the mean size, and at most 0.05 eV), and the change in the work of separation by 0.02 eV on average (2% of the mean size, and at most 0.03 eV). Harder searches on other potentials found a form over 0.05 eV lower, in the bulk or at the boundary, in 1 of 20 random cases, and on the faces in 1 of 20. The wider cells were of NiAl, RuAl and TiN, the searches were in those, ZrN and TaN, and neither had a silicide or an antisite. In MoSi2 and WSi2 a defect's energy can converge slowly with the cell's size. So a weak binding's sign may differ at a lower coverage. ", "lab_check": "Too few measurements could be compared to pass or fail our segregation energies in conducting compounds. Against the only one, a loosely measured free energy in NiAl, r²SCAN bound the guest too strongly, by 438% of the measured size.", "clean_boundary": {"method": "r²SCAN", "crystal": "C11b", "disorientation_deg": 42.11, "energy_J_m2": 1.551, "excess_volume_A": 0.22, "work_of_separation_J_m2": 3.24, "roomiest_hole_radius_A": 2.23, "roomiest_hole_radius_in_the_bulk_A": 1.73, "repeat_in_coincidence_cells": 1, "found_by": "A search of 886 trials on interatomic potentials, ranked by the learned PET-MAD, varied the grains' slide, the boundary's number of atoms and its repeat, at the crystal's composition. r²SCAN relaxed the lowest candidates, and this is the lowest of those that ended soundly, or the simplest that ties with it."}, "in_the_perfect_crystal": [{"form": "in place of Si", "r²SCAN": {"site_without_the_guest": {"neighbours": "9 Si at a mean 2.88 Å and 5 Mo at a mean 2.60 Å", "Voronoi_volume_A3": 13.4}, "guest_to_neighbours_A": {"Mo": [2.54, 2.54, 2.54, 2.54, 2.64], "Si": [2.62, 2.72, 2.72, 2.72, 2.72, 3.22, 3.22, 3.22, 3.22]}, "guest_Voronoi_volume_A3": 13.6, "largest_move_of_the_host_A": 0.09, "guest_Bader_charge_e": -0.89}}], "at_the_boundary": [{"form": "in place of Si, 1.2 Å from the plane", "such_places_per_nm2": 7.03, "r²SCAN": {"site_without_the_guest": {"neighbours": "7 Si at a mean 2.73 Å and 4 Mo at a mean 2.59 Å", "Voronoi_volume_A3": 13.9}, "guest_to_neighbours_A": {"Si": [2.26, 2.65, 2.66, 2.81, 2.81], "Mo": [2.51, 2.54, 2.61, 2.72]}, "guest_Voronoi_volume_A3": 14.1, "largest_move_of_the_host_A": 0.19, "guest_Bader_charge_e": -1.11, "segregation_energy_eV": -1.05}}, {"form": "in place of Si, on the plane (the roomiest site)", "such_places_per_nm2": 3.51, "r²SCAN": {"site_without_the_guest": {"neighbours": "5 Si at a mean 2.67 Å and 6 Mo at a mean 2.85 Å", "Voronoi_volume_A3": 15.3}, "guest_to_neighbours_A": {"Mo": [2.51, 2.51, 2.74, 2.8], "Si": [2.62, 2.62, 2.75, 2.81, 2.81, 3.24, 3.24]}, "guest_Voronoi_volume_A3": 15.6, "largest_move_of_the_host_A": 0.11, "guest_Bader_charge_e": -0.77, "segregation_energy_eV": -0.74}}, {"form": "in place of Si, on the plane (the tightest site)", "such_places_per_nm2": 3.51, "r²SCAN": {"site_without_the_guest": {"neighbours": "5 Si at a mean 2.58 Å and 4 Mo at a mean 2.48 Å", "Voronoi_volume_A3": 13.2}, "guest_to_neighbours_A": {"Mo": [2.35, 2.35, 2.37, 2.54], "Si": [2.46, 2.46, 2.76, 2.86, 2.86]}, "guest_Voronoi_volume_A3": 13.3, "largest_move_of_the_host_A": 0.12, "guest_Bader_charge_e": -1.07, "segregation_energy_eV": -0.61}}, {"form": "in place of Si, 2.5 Å from the plane", "such_places_per_nm2": 7.03, "r²SCAN": {"site_without_the_guest": {"neighbours": "8 Si at a mean 2.84 Å and 5 Mo at a mean 2.63 Å", "Voronoi_volume_A3": 13.9}, "guest_to_neighbours_A": {"Mo": [2.51, 2.52, 2.53, 2.65, 2.69], "Si": [2.62, 2.7, 2.72, 2.74, 2.84, 3.12, 3.19, 3.23]}, "guest_Voronoi_volume_A3": 14.1, "largest_move_of_the_host_A": 0.11, "guest_Bader_charge_e": -0.87, "segregation_energy_eV": -0.22}}, {"form": "in place of Si, 3.4 Å from the plane", "such_places_per_nm2": 7.03, "r²SCAN": {"site_without_the_guest": {"neighbours": "5 Si at a mean 2.58 Å and 5 Mo at a mean 2.60 Å", "Voronoi_volume_A3": 13.2}, "guest_to_neighbours_A": {"Mo": [2.49, 2.52, 2.54, 2.55, 2.64], "Si": [2.59, 2.61, 2.69, 2.72, 2.75, 3.23, 3.24]}, "guest_Voronoi_volume_A3": 13.4, "largest_move_of_the_host_A": 0.1, "guest_Bader_charge_e": -0.91, "segregation_energy_eV": -0.03}}, {"form": "in place of Si, 2.0 Å from the plane", "such_places_per_nm2": 7.03, "r²SCAN": {"site_without_the_guest": {"neighbours": "5 Si at a mean 2.57 Å and 5 Mo at a mean 2.61 Å", "Voronoi_volume_A3": 13.3}, "guest_to_neighbours_A": {"Si": [2.42, 2.64, 2.72, 2.75, 2.78], "Mo": [2.5, 2.52, 2.53, 2.63, 2.68]}, "guest_Voronoi_volume_A3": 13.7, "largest_move_of_the_host_A": 0.11, "guest_Bader_charge_e": -0.97, "segregation_energy_eV": 0.01}}], "lowest_form": {"segregation_energy_eV": {"r²SCAN": -1.05, "PBEsol": -0.98, "RPBE": -1.0}, "agreement": "The methods agree on the sign. In r²SCAN, PBEsol and RPBE the boundary binds the guest. They span 0.07 eV, or 7% of the largest."}, "cohesion": {"method": "The cell is parted at the weakest cut that was found for the clean boundary (others may be as weak) by 13 Å of vacuum, with a dipole correction, and relaxed. The change in the work of separation is the guest's energy on the faces less that in its lowest form at the boundary (Rice and Wang's measure), so a positive one strengthens it and a negative one embrittles it. This is ideal brittle parting, with no plasticity, and it matters only as far as the guest gathers there. r²SCAN relaxed 1 of the potential's forms on the faces.", "lab_check": "Too few measurements could be compared to pass or fail our changes to cohesion in conducting compounds. r²SCAN had the right sign for 0 of 2 guests that mechanical tests find to strengthen NiAl's boundaries, or for 2 of 2 with the guest left where the cut finds it. No other compound was checked.", "with_the_guest_in_its_lowest_form_on_or_just_under_either_face": {"form": "in place of Si, in the outermost plane of a face that ends in Mo and Si", "r²SCAN": {"site_without_the_guest": {"neighbours": "3 Si at a mean 2.68 Å and 3 Mo at a mean 2.57 Å"}, "guest_to_neighbours_A": {"Mo": [2.45, 2.56, 2.67], "Si": [2.67, 2.75, 3.19]}, "largest_move_of_the_host_A": 0.08, "guest_Bader_charge_e": -0.84, "change_in_work_function_eV": -0.07, "segregation_energy_eV": -2.76}, "change_in_work_of_separation_eV_per_guest": {"r²SCAN": -1.71, "PBEsol": -1.51, "RPBE": -1.64}, "at_this_coverage": {"r²SCAN": {"J_m2": -0.32, "percent_of_the_clean_work": -9.9}}, "agreement": "The methods agree on the sign. In r²SCAN, PBEsol and RPBE it lowers the work of separation of the boundary. They span 0.20 eV, or 12% of the largest."}, "with_the_guest_left_where_that_cut_finds_it": "the same form"}, "structure": {"about": "The lowest form at the boundary, relaxed in r²SCAN, in Å, from the guest outwards. The boundary is normal to z.", "cell": [[9.307, 3.974, 0.0], [-2.864, 7.948, 0.0], [0.0, 0.0, 25.791]], "atoms": "S 0.00 0.00 0.00; Si 0.04 0.03 2.25; Mo 0.77 -1.57 -1.80; Mo -2.09 -1.36 -0.45; Mo 0.04 2.57 -0.44; Si -2.16 1.24 -0.91; Si 0.81 0.98 -2.34; Mo 2.17 -1.20 1.12; Si 1.95 1.60 1.24; Si -0.29 -2.49 1.28; Si -1.39 -0.47 -2.75; Si 2.91 -0.21 -1.32; Si -3.08 0.30 1.13; Mo -2.14 -1.39 2.70; Mo 0.02 2.60 2.68; Si -2.10 1.22 3.12; Si -1.35 -3.00 -2.29; Mo -1.37 2.11 -3.21; Si 2.92 -2.75 -0.87; Mo -2.89 2.78 1.12; Mo 2.93 2.36 -1.82; Si 4.10 0.28 1.12; Si 1.94 -3.68 1.10; Mo 0.76 -1.62 4.04; Si 0.75 -4.18 -1.32; Si 1.48 -0.74 -4.13; Si -2.06 -3.95 -0.10; Si -4.27 -0.22 -1.32; Si 0.77 3.50 -2.72; Si 2.22 3.97 -0.10; Si 2.87 -0.22 3.54; Si 0.78 0.95 4.53; Si 2.90 -2.75 3.10; Si -2.10 -3.98 2.35; Mo -3.52 -1.87 -3.21; Si -4.24 -2.75 -0.87; Si 2.22 4.00 2.34; Mo -0.66 -2.13 -4.62; Si -0.66 0.45 -5.10; Si 1.49 -3.28 -3.70; Si -3.52 0.70 -3.71; Si -1.39 -0.48 4.96; Mo -4.23 2.37 -1.84; Mo 3.63 -1.87 -3.20; Mo 1.49 1.84 -4.64; Mo 4.28 2.78 1.12; Si 3.64 0.69 -3.71; Mo 5.07 -1.38 -0.45; Mo 2.91 2.35 4.04; Si 0.73 -4.19 3.56; Si -4.29 -0.22 3.57; Si -5.28 1.57 1.13; Si -1.37 -3.01 4.54; Mo 5.06 -1.39 2.69; Si -4.25 -2.76 3.12; Mo -1.39 2.09 5.45; Si 0.75 3.49 4.96; Si 2.95 4.94 -2.30; Si -3.53 -4.45 -2.73; Si -0.67 -4.71 -4.13; Si -2.81 -1.00 -5.56; Mo -4.24 2.35 4.07; Si -0.66 2.98 -5.56; Si 3.63 3.23 -4.13; Si 1.47 -0.75 6.36; Mo -3.54 -1.88 5.45; Si -2.81 -3.53 -5.09; Mo 3.63 -1.88 5.44; Mo -2.81 1.58 -6.02; Mo 2.20 -2.39 -6.02; Si 2.21 0.19 -6.52; Si 1.49 4.42 -5.09; Si 1.48 -3.28 5.93; Si -3.53 0.68 5.95; Si 3.63 0.68 5.94; Si 0.05 -1.25 -6.95; Si 4.35 -1.00 -5.56; Mo -0.67 -2.14 6.87; Mo 1.48 1.83 6.86; Si 2.94 4.93 4.54; Si -0.67 0.44 7.33; Si 0.06 -3.79 -6.53; Mo -5.68 1.84 -4.63; Si -3.54 -4.46 4.97; Mo 0.05 1.32 -7.45; Mo 4.35 1.58 -6.02; Si 2.20 2.73 -6.95; Si -0.68 -4.72 6.37; Si 3.62 3.22 6.37; Mo -2.09 -2.66 -7.44; Si -4.95 0.19 -6.52; Si -2.09 -0.08 -7.93; Si -2.82 -1.00 7.80; Si -0.67 2.97 7.79; Si -2.82 -3.54 7.33; Si 1.48 4.41 7.33; Si 0.06 3.90 -7.93; Mo -2.82 1.58 8.26; Mo 2.20 -2.40 8.26; Si -2.10 -5.22 -6.95; Si -2.12 2.45 -8.35; Si 2.89 -1.53 -8.35; Si 4.34 -1.00 7.80; Si 2.20 0.18 8.76; Mo -5.68 1.83 6.87; Si 0.04 -1.25 9.18; Mo 0.76 -2.92 -8.83; Mo 2.91 1.06 -8.83; Si 0.80 -0.35 -9.33; Mo 2.20 5.29 -7.45; Si 5.07 -0.08 -7.93; Mo 4.34 1.57 8.26; Si -4.27 -1.53 -8.35; Si 0.06 -3.79 8.76; Mo 0.05 1.31 9.68; Si 2.19 2.72 9.18; Mo -4.25 1.06 -8.83; Si -1.37 -1.79 -9.79; Si 0.77 2.19 -9.79; Si -4.96 0.18 8.76; Mo -2.10 -2.66 9.68; Mo -1.37 0.81 -10.21; Si -1.35 -4.32 -9.33; Si -2.09 -0.08 10.17; Si 2.95 3.63 -9.33; Si -2.11 -5.23 9.18; Si 0.06 3.89 10.17; Si -2.12 2.45 10.59; Si 2.89 -1.53 10.59; Si -3.56 -0.58 -10.55; Si 3.60 -0.58 -10.55; Si -1.41 3.40 -10.55; Mo 2.20 5.29 9.68; Mo -3.51 -3.16 -10.21; Mo 0.78 4.79 -10.21; Si 5.07 -0.08 10.17; Mo 0.76 -2.92 11.07; Mo 2.90 1.05 11.07; Si 5.79 -1.79 -9.79; Si -4.27 -1.53 10.59; Si 0.80 -0.35 11.57; Si -0.40 -0.86 -11.78; Mo 1.56 0.62 -11.78; Mo -4.26 1.05 11.07; Si 1.81 -2.14 -11.78; Si -1.37 -1.79 12.02; Si 0.77 2.19 12.02; Mo -0.59 -3.35 -11.78; Si 1.75 3.12 -11.78; Si -3.20 1.83 -11.78; Si -1.35 -4.32 11.57; Si 2.95 3.63 11.57; Mo -1.37 0.81 12.45; Si 3.96 1.83 -11.78; Si -2.54 -4.83 -11.78; Mo 3.71 4.60 -11.78; Si -3.56 -0.58 12.79; Si 3.60 -0.58 12.79; Si -1.41 3.40 12.79; Mo -3.51 -3.16 12.45; Mo 0.78 4.79 12.45; Si 5.79 -1.79 12.02"}, "run_times": ["relaxations with the learned potential PET-MAD, which propose the guest's sites, 3 runs (81 to 162 atoms): 52 to 342 s each on 16 vCPUs (AMD EPYC).", "r²SCAN relaxation, 14 runs (81 to 162 atoms): 43 to 391 s each on 8 vCPUs (AMD EPYC, Intel Xeon).", "r²SCAN single point, with a search for lower electronic states, in the DFT code, 4 runs (81 atoms): 231 to 327 s each on 8 vCPUs (AMD EPYC).", "PBEsol stresses of the perfect crystal, for its lattice, in the DFT code (3 atoms): 20 s on 16 vCPUs (AMD EPYC).", "PBEsol single point, with a search for lower electronic states, in the DFT code, 4 runs (81 atoms): 78 to 132 s each on 8 vCPUs (AMD EPYC).", "RPBE stresses of the perfect crystal, for its lattice, in the DFT code (3 atoms): 19 s on 16 vCPUs (AMD EPYC).", "RPBE single point, with a search for lower electronic states, in the DFT code, 4 runs (81 atoms): 99 to 123 s each on 8 vCPUs (AMD EPYC).", "r²SCAN single point, with a search for lower electronic states, in the DFT code, 3 runs (162 atoms): 27 to 54 s each on one H200.", "r²SCAN single point, with a search for lower electronic states, in the DFT code, 6 runs (162 atoms): 451 to 677 s each on 16 vCPUs (AMD EPYC).", "PBEsol single point, with a search for lower electronic states, in the DFT code, 4 runs (162 atoms): 14 to 19 s each on one H200.", "RPBE single point, with a search for lower electronic states, in the DFT code, 3 runs (162 atoms): 15 to 22 s each on one H200.", "RPBE single point, with a search for lower electronic states, in the DFT code, 3 runs (162 to 432 atoms): 17 to 32 s each on one H100.", "rev-vdW-DF2 stresses of the perfect crystal, for its lattice, in the DFT code (3 atoms): 36 s on 16 vCPUs (Intel Xeon).", "rev-vdW-DF2 single point, with a search for lower electronic states, in the DFT code, 2 runs (81 atoms): 99 to 112 s each on 8 vCPUs (AMD EPYC).", "r²SCAN relaxation (432 atoms): 24 s on one H100.", "r²SCAN single point, with a search for lower electronic states, in the DFT code, 2 runs (432 atoms): 57 to 69 s each on one H100.", "PBEsol single point, with a search for lower electronic states, in the DFT code, 2 runs (432 atoms): 21 to 35 s each on one H100.", "rev-vdW-DF2 single point, with a search for lower electronic states, in the DFT code, 2 runs (432 atoms): 23 to 34 s each on one H100."]}